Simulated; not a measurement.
{"formula": "Ag2Cu2TiS4", "space_group": "I-42m", "property": "Seebeck coefficient against doping and temperature", "of": {"carriers": "electrons"}, "method": {"name": "Boltzmann equation at a constant relaxation time, on r²SCAN's bands with spin–orbit coupling", "program": "The DFT code and BoltzTraP2 26.3.1", "known_error": "In our only tests with gaps over 1 eV in r²SCAN, on three oxides and TiCoSb, whose gaps reach 2.2 eV, it fell short of all 14 measured coefficients, typically by a third."}, "notes": ["BoltzTraP2 interpolated the bands from 126 k-points that symmetry leaves distinct, and misses further points near the edges by about 2 meV.", "Each mass is that of one parabolic band with as many electrons and the same conductivity or Seebeck coefficient.", "The values without an axis are for grains of all orientations side by side.", "While one sign of carrier conducts, the coefficient depends on how the relaxation time changes with energy, and not on its length. The second set of values has scattering in proportion to the density of states, which in doped crystals missed measurements by more, nearly always falling short, and sometimes had the wrong sign.", "Doping only moves the Fermi level in the static crystal's bands, which is crude at 10²¹ per cm³. Phonon drag and polarons are left out, and whether the crystal can be so doped or so heated isn't calculated.", "The remaining notes are on the crystal's structure and ground state.", "r²SCAN puts Cu's and Ag's filled d levels too high, so such a compound's gap is typically 0.6 to 1.1 eV too narrow, and can close."], "caution": "Some of these results are doubtful; see the notes after them.", "values": {"net_doping_per_cm3": [1e+18, 1e+19, 1e+20, 1e+21], "seebeck_coefficient_microvolt_per_K": {"300 K": [-660, -462, -268, -107], "600 K": [-766, -568, -371, -188], "900 K": [-825, -628, -430, -238]}, "seebeck_coefficient_with_scattering_by_density_of_states_microvolt_per_K": {"300 K": [-593, -395, -204, -47], "600 K": [-694, -496, -299, -114], "900 K": [-754, -558, -361, -170]}, "seebeck_coefficient_by_axis_microvolt_per_K": {"a": {"300 K": [-660, -462, -269, -115], "600 K": [-770, -572, -376, -192], "900 K": [-826, -629, -431, -238]}, "c": {"300 K": [-659, -461, -265, -90], "600 K": [-757, -559, -362, -179], "900 K": [-821, -624, -427, -237]}}, "conductivity_over_relaxation_time_1e18_per_ohm_m_s": {"300 K": [0.014, 0.14, 1.4, 10], "600 K": [0.0089, 0.089, 0.87, 7.5], "900 K": [0.0063, 0.063, 0.62, 5.7]}, "conductivity_over_relaxation_time_by_axis_1e18_per_ohm_m_s": {"a": {"300 K": [0.014, 0.14, 1.4, 10], "600 K": [0.0092, 0.092, 0.91, 7.9], "900 K": [0.0066, 0.066, 0.65, 6.0]}, "c": {"300 K": [0.014, 0.14, 1.3, 9.9], "600 K": [0.0082, 0.082, 0.81, 6.7], "900 K": [0.0056, 0.056, 0.56, 5.1]}}, "undoped_seebeck_coefficient_microvolt_per_K": {"900 K": 193}, "undoped_seebeck_coefficient_with_scattering_by_density_of_states_microvolt_per_K": {"900 K": 494}, "undoped_seebeck_coefficient_by_axis_microvolt_per_K": {"a": {"900 K": 129}, "c": {"900 K": 311}}, "undoped_conductivity_over_relaxation_time_1e18_per_ohm_m_s": {"900 K": 0.00031}, "undoped_conductivity_over_relaxation_time_by_axis_1e18_per_ohm_m_s": {"a": {"900 K": 0.0003}, "c": {"900 K": 0.00032}}, "undoped_carriers_of_each_sign_per_cm3": {"900 K": 2e+16}, "fermi_level_above_the_conduction_band_bottom_eV": {"300 K": [-0.14, -0.08, -0.01, 0.07], "600 K": [-0.34, -0.23, -0.1, 0.03], "900 K": [-0.58, -0.4, -0.22, -0.03]}, "conductivity_mass_in_electron_masses": {"300 K": [2.0, 2.0, 2.1, 2.7], "600 K": [3.2, 3.2, 3.2, 3.7], "900 K": [4.5, 4.5, 4.5, 4.9]}, "seebeck_mass_in_electron_masses": {"300 K": [3.6, 3.6, 3.6, 3.9], "600 K": [4.1, 4.1, 4.2, 4.3], "900 K": [4.4, 4.4, 4.4, 4.4]}, "highest_power_factor_over_relaxation_time_1e10_W_per_m_K2_s": {"300 K": 13, "600 K": 27, "900 K": 32}, "doping_at_that_power_factor_per_cm3": {"300 K": 4e+20, "600 K": 1e+21, "900 K": 1e+21}, "seebeck_coefficient_at_that_power_factor_microvolt_per_K": {"300 K": -157, "600 K": -188, "900 K": -238}, "gap_of_these_bands_eV": 1.72}, "structure": {"cell": {"a": 5.528, "c": 11.691}, "sites": [["Ag", "4e", 0, 0, 0.2545], ["Cu", "4c", 0, 0.5, 0], ["Ti", "2a", 0, 0, 0], ["S", "8i", 0.2453, 0.2453, 0.107]], "relaxed_in": "r²SCAN", "starting_structure": "a calculated one, made by putting other elements into a structure from the Materials Project or the Crystallography Open Database and relaxing it with the learned potential PET-OMat"}, "ground_state": {"method": "r²SCAN", "program": "dft", "energy_above_hull_meV_per_atom": 0, "magnetic_order": "none"}, "notes_on_the_results": {"notes": ["The bands have a gap of 1.72 eV, against a gap of 1.73 eV without spin–orbit coupling.", "Within 0.3 eV of their bottom, the conduction bands have minima at a point near k = (0.17, 0.17, 1) (4 valleys), at the zone-boundary point k = (0, 0, 1) (one valley, in one spin–orbit branch, 0.03 eV higher), at a point near k = (0.18, 0, 0.99) (4 valleys, in one spin–orbit branch, 0.10 eV higher), at the zone-boundary point k = (0.5, 0.5, 0) (2 valleys, in one spin–orbit branch, 0.20 eV higher) and further off at other points. Here k is in the reciprocal axes of the conventional cell. Valleys with a barrier of under 15 meV between them count as one. Where the coupling parts the spins, a valley that is named for a point may lie beside it.", "The undoped values hang on the gap, and the coefficient above all on the assumption that electrons and holes have the same relaxation time. At 900 K they hold only for a perfect crystal, since a real one's defects can outnumber so few carriers. At 900 K the coefficient can be tens of μV/K off, since the sums count no state over 18 kT from the Fermi level. At 300 and 600 K the gap is too wide for the sums to give them.", "The highest power factor is sought among the dopings of 10¹⁷ to 10²¹ per cm³ that give the coefficient the carriers' own sign, and leave the Fermi level within 0.5 eV of the gap. At 600 and 900 K it is still rising at one of those limits."]}, "run_times": {"this_property": ["r²SCAN+SOC single point with band energies, 3 runs (9 atoms, 75 k-points): from 6 s (bands at 16 k-points) to 25 s (bands at 123 k-points) on 16 vCPUs (AMD EPYC), summing to 41 s.", "BoltzTraP2, band interpolation and Boltzmann transport (9 atoms, 22 bands, 126 irreducible k-points): 6 s on 4 vCPUs (AMD EPYC).", "BoltzTraP2, band interpolation and search for valleys (9 atoms, 22 bands, 126 irreducible k-points): 2 s on 4 vCPUs (AMD EPYC).", "Together these used 11 vCPU-minutes."]}}